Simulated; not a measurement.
{"step": "Si2H6* → SiH3SiH2* + H*", "covered_by": "Si*, 12 in the cell, or 11.8 a nm²", "face": "Ru(0001)", "about": "Part of a network of reactions for the thermal atomic layer deposition of Ru on itself. The slab was cut from the crystal at rev-vdW-DF2's lattice (a = 2.711, c = 4.276 Å), and is 6.4 Å thick, with its lowest 50% of atoms held. In rev-vdW-DF2's tests of this slab with Cl, CO and an adatom, a finer k-mesh than the energies' moved an energy of adsorption by up to 0.01 eV (0.5%), a wider cell (where the site was the same) by 0.01 eV (0.6%), and more held layers by 0.07 eV (3.3%), where the percentages are of those energies' mean size.", "method": "Plane-wave PAW DFT in our DFT code. rev-vdW-DF2 made the structures and vibrations, from starts that learned potentials proposed, and r²SCAN+rVV10, optB88-vdW and RPBE are single points on those structures. optB88-vdW is close kin to rev-vdW-DF2, so their agreement shows little. RPBE has no dispersion, so it binds large fragments too weakly, to the slab and to each other. A star marks what is adsorbed. Energies are electronic, with no zero-point energy unless they say so. PET-MAD ran with D3 dispersion. The slab is Ru64, with its lowest 32 atoms held, in a cell of 1.02 nm² by 27.5 Å, with a dipole correction. Its k-mesh is 2×2 shifted for structures and 3×3 shifted for energies, which are extrapolated from a Gaussian smearing of 0.2 eV. Each energy had a search for lower electronic states. rev-vdW-DF2's also tested for a magnet, and the other methods have spin only where it found one. In a bond or a structure the slab's atoms are marked (s) and the layer's (l), and z is from the slab's highest atom under the layer alone. Atoms count as bonded within 1.22 times the sum of their covalent radii plus 0.1 Å, and hollows of different stacking aren't told apart. Wavenumbers are with the slab held still, so by the reduced mass the stretch of a bond to one of its atoms is too low, by up to about half where that atom is much the lighter. The layer is held still too, so the stretch of a heavy atom's bond to one of its light atoms can be several times too low. The layer serves as the surface. Its atoms stay near their places in the lowest arrangement found in which all touch the slab, and none of the slab's moves by over about 1.8 Å. Each energy is taken against that layer alone. Whatever the equation names is added to the whole layer. Whether such a layer would form, or last at a process's temperature, isn't tested here. Each reactant and product is at its lowest found, in a cell of its own with the whole layer. But Si2H6* was sought by landing the free molecule, so a lower form may lie behind a barrier. A path may pass through such a form, and the values still count from the given one.", "the_layer_alone_in_rev-vdW-DF2": {"copies_by_their_bonds": {"Si to 3 Ru": 12}, "contacts_of_bonding_length_between_copies": {"Si–Si": 16}}, "search": "The learned potential PET-MAD began 18 scans and 40 guesses with the bonds half made, and refined the lowest. DFT tried 3 of its lowest paths, and a lower one may exist. Moves between sites are taken to be faster than the step.", "known_errors": ["Against 15 barriers of small molecules on Ru, Rh, Ir and NiAl, derived from measurements (three are those of functionals that match molecular beams, one of them RPBE), the mean absolute error was 0.41 eV (46% of the mean size) in rev-vdW-DF2, 0.50 (55%) in r²SCAN+rVV10, 0.35 (39%) in optB88-vdW and 0.16 (18%) in RPBE. On average rev-vdW-DF2 put the 7 from the gas 0.56 eV (77%) too low, the 5 splittings on the surface 0.29 eV (31%) too low and the 3 recombinations 0.28 eV (22%) too high. In rev-vdW-DF2, 29 differences between them of over 0.2 eV (0.87 on average) were 58% off, and 86% had the right sign. So rev-vdW-DF2 missed our pass mark (0.2 eV and 25%, with differences under 50% off and 85% right in sign). RPBE met it. Trends between faces are barely tested. No measured case had a halogen, a precursor or a large ligand, or was on Mo or a silicide.", "That check is of clean faces. Among spectators only two values were checked, water's binding among O on Ru and CO's barrier to burning among O on Rh (with 0.44 of a layer, against the measured 0.5), and the mean absolute error was 0.18 eV (20% of the mean size) in rev-vdW-DF2, 0.33 (37%) in r²SCAN+rVV10, 0.18 (21%) in optB88-vdW and 0.27 (30%) in RPBE. These are too few for a pass.", "A lower arrangement may exist. A fragment that is no step's reactant has seldom had such a start.", "Of 161 random states and tops on covered faces, a search twice as long from another seed found one lower by over 0.1 eV for 29 (18%), by 1.12 eV at most, and only a higher one for 25. It found one for 1 of the 2 that had none.", "In 14 random cases with no spin in the narrower cells, VASP's r²SCAN+rVV10 gave the saddles' heights over their two ends within 0.008 eV of this program's on average (1.0% of their mean size), and 0.04 eV at worst."], "outcome": "The top is a saddle that was converged on DFT's forces, with a negative curvature along its mode. DFT relaxations from its two sides gave the structures before and after it. Those could stop at 0.05 eV/Å, so either may be a shelf and no true minimum.", "top_above_the_reactants_eV": {"covered": {"rev-vdW-DF2": 0.2, "r²SCAN+rVV10": 0.1, "optB88-vdW": 0.26, "RPBE": 0.28, "range": "0.18 eV, 86% of their mean size (0.16 eV without RPBE)"}}, "top_above_the_free_molecule_eV": {"covered": {"rev-vdW-DF2": -0.19, "r²SCAN+rVV10": -0.29, "optB88-vdW": -0.19, "RPBE": 0.49, "range": "0.78 eV, 269% of their mean size (0.10 eV without RPBE)", "signs": "differ, but only by RPBE's"}}, "top_above_the_products_eV": {"covered": {"rev-vdW-DF2": 1.74, "r²SCAN+rVV10": 1.94, "optB88-vdW": 1.71, "RPBE": 1.71, "range": "0.23 eV, 13% of their mean size (0.23 eV without RPBE)"}}, "reaction_energy_eV": {"covered": {"rev-vdW-DF2": -1.55, "r²SCAN+rVV10": -1.85, "optB88-vdW": -1.45, "RPBE": -1.44, "range": "0.41 eV, 26% of their mean size (0.40 eV without RPBE)", "signs": "agree"}}, "rates": {"about": "By transition-state theory, at kT/h over the highest in free energy of the top and the two sides, with no tunnelling, diffusion or count of equivalent paths. Where two fragments meet, a constant is per site, and is to be multiplied by both coverages. The adsorbate's atoms vibrate harmonically on a rigid slab, with imaginary modes and those under 50 cm⁻¹ raised to that, which understates the entropy of what is loosely bound. They leave out the layer's own vibrations and the entropy of its arrangements.", "°C": [200, 300, 400], "forward": {"rev-vdW-DF2_zero_point_change_to_the_top_eV": -0.06, "rev-vdW-DF2_prefactor_over_the_top_at_300_°C_per_s": "6.0e+11", "log10_rate_constant_per_s": {"rev-vdW-DF2": [10.3, 10.6, 10.8], "r²SCAN+rVV10": [11.4, 11.5, 11.5], "optB88-vdW": [9.7, 10.0, 10.3], "RPBE": [9.5, 9.9, 10.2], "range": [1.9, 1.6, 1.3], "range_without_RPBE": [1.7, 1.5, 1.2]}}, "backward": {"rev-vdW-DF2_zero_point_change_to_the_top_eV": -0.06, "rev-vdW-DF2_prefactor_over_the_top_at_300_°C_per_s": "5.6e+12", "log10_rate_constant_per_s": {"rev-vdW-DF2": [-5.2, -2.0, 0.2], "r²SCAN+rVV10": [-7.3, -3.8, -1.3], "optB88-vdW": [-4.8, -1.7, 0.4], "RPBE": [-4.8, -1.7, 0.4], "range": [2.5, 2.1, 1.7], "range_without_RPBE": [2.5, 2.1, 1.7]}}, "from_the_gas": {"about": "Of an ideal gas that is trapped at every collision, and then either leaves or takes this step, on 15 sites a nm².", "collisions_per_site_and_s_at_10_Pa": [10000.0, 9300.0, 8600.0], "log10_chance_per_collision": {"rev-vdW-DF2": [-1.2, -1.5, -1.7], "r²SCAN+rVV10": [-0.3, -0.7, -0.9], "optB88-vdW": [-1.2, -1.5, -1.6], "RPBE": [-8.4, -7.4, -6.7], "range": [8.1, 6.7, 5.8], "range_without_RPBE": [0.9, 0.8, 0.8]}}}, "in_rev-vdW-DF2": {"apart": {"Si2H6*": "no bond to the slab", "H*": "H to 1 Si", "SiH3SiH2*": "Si to 1 Si"}, "along_the_path": {"before": {"eV_against_the_top_on_the_structures_mesh": -0.18, "parting_Si1–H2_Å": 1.5, "bonded": "no bond to the slab"}, "top": {"eV_against_the_top_on_the_structures_mesh": 0.0, "parting_Si1–H2_Å": 1.65, "bonded": "H to 1 Si"}, "after": {"eV_against_the_top_on_the_structures_mesh": -1.45, "parting_Si1–H2_Å": 2.98, "bonded": "Si to 1 Si; H to 1 Si"}}, "at_the_top": {"bonds_to_the_slab_Å": {"H2–Si(l)": [1.77]}, "own_bonds_Å": {"Si1–H2": 1.65, "Si1–H3": 1.51, "Si1–H4": 1.5, "Si1–Si5": 2.35, "Si5–H6": 1.5, "Si5–H7": 1.49, "Si5–H8": 1.49}, "bader_charge_e": -0.13, "bader_charges_e": {"Si1": 1.6, "H2": -0.59, "H3": -0.63, "H4": -0.64, "Si5": 2.05, "H6": -0.64, "H7": -0.64, "H8": -0.65}, "work_function_eV": {"the_layer_alone": 5.14, "with_it": 4.81}, "wavenumbers_cm-1": "121i 36 48 80 106 163 320 387 409 451 557 597 713 745 835 891 900 908 1246 2075 2122 2127 2146 2155", "structure_Å": "Si1 0.00 0.00 4.10; H2 1.15 0.03 2.91; H3 0.92 0.66 5.09; H4 -1.11 0.96 3.82; Si5 -0.66 -2.10 4.92; H6 -0.97 -2.00 6.38; H7 0.48 -3.05 4.74; H8 -1.85 -2.58 4.18; Si(l) 1.90 0.12 1.31"}}, "notes": ["Si2H6* is taken as it lands from the gas, with no full bond from its Si to the slab. A form with one may be much lower, and may be the one in which it lands on another face.", "In RPBE the reactant lies above the free molecule at this structure, so barriers and rates from that state mean little there."], "doubts": ["Some of these results are doubtful; see the notes after them."], "notes_on_the_results": {"doubts": ["H* moves distant atoms of the slab or the layer by up to 0.95 Å, so its energy may include a change of the face itself.", "SiH3SiH2* moves an atom of the slab or the layer by 0.96 Å, so it doesn't simply lie on the face as that was cut.", "In rev-vdW-DF2 1 of 2 starts of SiH3SiH2* on the clean face didn't stay as they were. The lowest of those became SiH2SiH2* + H*, 0.40 eV below the given state, which may be short-lived."]}, "run_times": ["a search for a fragment's layers with the learned potential PET-MAD (86 atoms): 1,168 s on 16 vCPUs (AMD EPYC).", "anneals by molecular dynamics, and relaxations with a learned potential, and not DFT (76 atoms): 113 s on one shared H100.", "relaxations with a learned potential, and not DFT (76 atoms): 2 s on one shared H100.", "rev-vdW-DF2 relaxation of a slab in our DFT code, 5 runs (76 atoms): 38 to 85 s each on 16 vCPUs (AMD EPYC).", "rev-vdW-DF2 single point on a slab in our DFT code, with a search for lower electronic states, 4 runs (76 to 84 atoms): 19 to 400 s each on 16 vCPUs (AMD EPYC).", "a search for a fragment's poses with the learned potential PET-MAD (84 atoms): 224 s on 16 vCPUs (AMD EPYC).", "a search for a step's saddles with the learned potential PET-MAD (84 atoms): 1,578 s on 16 vCPUs (AMD EPYC).", "rev-vdW-DF2 search for a saddle and its ends in our DFT code, with the learned potential PET-MAD choosing the steps (84 atoms): 1,567 s on 16 vCPUs (AMD EPYC).", "r²SCAN+rVV10 single point on a slab in our DFT code, with a search for lower electronic states, 2 runs (76 to 84 atoms): 148 to 177 s each on 16 vCPUs (AMD EPYC).", "optB88-vdW single point on a slab in our DFT code, with a search for lower electronic states, 2 runs (76 to 84 atoms): 51 to 53 s each on 16 vCPUs (AMD EPYC).", "RPBE single point on a slab in our DFT code, with a search for lower electronic states, 2 runs (76 to 84 atoms): 36 to 67 s each on 16 vCPUs (AMD EPYC).", "rev-vdW-DF2 force constants of an adsorbate by finite differences in our DFT code, 2 runs (84 atoms): 415 to 528 s each on 16 vCPUs (AMD EPYC)."]}